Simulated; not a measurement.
{"formula": "C16H20Br6N6O2Re", "space_group": "P-1", "property": "magnetic ground state among collinear orders", "method": {"name": "r²SCAN+rVV10", "program": "dft", "known_error": "On insulators without a U in our tests, it told rightly whether a magnet has a net moment or is an antiferromagnet in 124 of 135, missed measured ordered moments by 0.4 μB on average, and gave an order to 9 of 22 that really have none. Its competing phases and elements may have used any of our builds. Put on one zero, their energies agreed within 0.13 meV per atom in nine of ten, but about one magnetic run in fifty ended in another state."}, "notes": ["The moments are spins alone, and a site's is that within a sphere whose radius is about 0.4 of its atom's shortest bond.", "A label such as Br1 counts that element's sites, in the structure's order.", "The values with spin–orbit coupling rest on a further run, with no atom moved and the spins started along c. All the others leave it out.", "Without a U, the gap in r²SCAN+rVV10 of a compound with moments on an open d shell can be several times too narrow.", "With spin–orbit coupling a gap in r²SCAN+rVV10 is usually too narrow, so it needn't be nearer the real one than the gap without.", "The magnetic orders were compared without spin–orbit coupling, which is strong on Re, and can change which is lowest."], "caution": "Some of these results are doubtful; see the notes after them.", "structure": {"cell": {"a": 8.13, "b": 8.818, "c": 9.605, "alpha": 70.44, "beta": 70.93, "gamma": 82.78}, "sites": [["Re", "1a", 0, 0, 0], ["C", "2i", 0.1852, 0.2794, 0.2884], ["C", "2i", 0.2267, 0.6365, 0.4226], ["C", "2i", 0.2368, 0.5005, 0.5441], ["C", "2i", 0.2927, 0.7862, 0.4017], ["C", "2i", 0.3159, 0.5211, 0.6454], ["C", "2i", 0.3711, 0.8062, 0.5016], ["C", "2i", 0.3803, 0.6697, 0.6253], ["C", "2i", 0.4888, 0.2364, 0.2098], ["O", "2i", 0.3311, 0.1782, 0.3155], ["N", "2i", 0.3485, 0.4205, 0.7768], ["N", "2i", 0.4237, 0.4925, 0.8382], ["N", "2i", 0.4431, 0.6426, 0.7478], ["H", "2i", 0.0708, 0.2218, 0.3802], ["H", "2i", 0.1653, 0.6313, 0.3396], ["H", "2i", 0.1732, 0.2885, 0.1757], ["H", "2i", 0.1865, 0.3848, 0.5624], ["H", "2i", 0.1978, 0.3997, 0.2926], ["H", "2i", 0.2792, 0.8887, 0.3049], ["H", "2i", 0.3199, 0.3001, 0.8344], ["H", "2i", 0.4183, 0.9216, 0.4859], ["H", "2i", 0.4159, 0.8626, 0.787], ["H", "2i", 0.4837, 0.2963, 0.0916], ["Br", "2i", 0.0775, 0.7044, 0.0429], ["Br", "2i", 0.1151, 0.0534, 0.7112], ["Br", "2i", 0.297, 0.0508, 0.0006]], "relaxed_in": "r²SCAN+rVV10", "starting_structure": "a measured one from the Crystallography Open Database"}, "values": {"magnetic_order": "ferromagnetic", "kind_of_order_is_decided_in_this_method": false, "net_moment_μB_per_formula_unit": 3.0, "magnetisation_T": 0.057, "site_moments_μB": {"Re": 1.97, "Br1": 0.04, "Br2": 0.04}, "with_spin_orbit": {"sizes_of_spin_moments_μB": {"Re": 1.92}, "net_spin_moment_μB_per_formula_unit": 2.94}, "without_it_on_the_same_k_points": {"sizes_of_spin_moments_μB": {"Re": 1.97}, "net_spin_moment_μB_per_formula_unit": 3.0}, "list_of_orders": [{"order": "spins opposed in none of the Re–Re pairs at 8.13 Å, all at 8.82 Å and none at 9.61 Å", "energy_meV_per_magnetic_atom": -0.1}, {"order": "spins opposed in none of the Re–Re pairs at 8.13 Å, all at 8.82 Å and all at 9.61 Å", "energy_meV_per_magnetic_atom": -0.1}, {"order": "spins opposed in none of the Re–Re pairs at 8.13 Å, none at 8.82 Å and all at 9.61 Å", "energy_meV_per_magnetic_atom": 0.0}, {"order": "parallel spins", "energy_meV_per_magnetic_atom": 0}, {"order": "spins opposed in all of the Re–Re pairs at 8.13 Å, all at 8.82 Å and none at 9.61 Å", "energy_meV_per_magnetic_atom": 0.3}]}, "ground_state": {"method": "r²SCAN+rVV10", "program": "dft", "energy_above_hull_meV_per_atom": 308}, "notes_on_the_results": {"notes": ["By their coarse meshes of k-points, the list's energies can be several meV off.", "The magnetic order is undecided, since the lowest states are too close to rank with confidence. One of them has opposed spins and no net moment, and the values are for another. The spins lie 8.1 Å or more apart and hardly couple, so they would be paramagnetic at all but the lowest temperatures.", "No state is clearly lower than this one, of those found from nine collinear starts. The list's distances and energies, per Re, are from rougher runs with fewer k-points, on the structure relaxed from parallel spins. With the full k-points, and relaxed only where that promised a gain, the best other state lies 0.1 meV per Re lower. That is so slight that parallel spins are shown by convention. In the rougher runs, an opposed order at +0.3 meV per Re has a gap in r²SCAN+rVV10 that is 0.07 eV wider than parallel spins'. The list leaves out further states, from +0.3 up.", "Other spin states of Re were relaxed from the one that is given, of a net 3 μB per Re, with any net moment held. They kept its symmetry, so another distortion could lower them. The state of 1 μB lies 597 meV per Re higher."]}}